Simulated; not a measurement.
{"formula": "Y2Zr3Zn2", "space_group": "R3m", "property": "surface energy and work function", "of": {"face": "(1 0 -1 1)", "terminations": ["half a plane of Zr, with Y at 0.74 Å beneath it as cut", "half a plane of Zr, with Zn at 0.52 Å and Y at 1.09 Å beneath it as cut"]}, "method": {"name": "r²SCAN on a slab", "program": "dft", "known_error": "In our r²SCAN tests, work functions were 0.2 eV too low on average and up to 0.7 (37 faces of 16 crystals), and five elements' mean surface energies within 21% of measurement; compounds' are untested."}, "notes": ["The surface stress is rough: in our test on one face of a metal, it went from 0.8 to 1.9 N/m with the mesh and the thickness.", "The cut leaves half of one plane on each side, and a face that ends in a whole plane can have very different values.", "The cut breaks 10.6 Y–Zn (2.98 to 3.13 Å), 10.6 Zr–Zr (2.88 to 3.28 Å), 9.3 Y–Zr (3.34 to 3.48 Å), 5.3 Y–Y (3.63 Å) and 4.0 Zr–Zn (2.77 to 3.12 Å) bonds per nm², for the two new faces together.", "The slab's two sides differ, so its energy and stress are their means, and any pair of numbers is in the order of the terminations.", "The slab is bare and stoichiometric. A learned potential (PET-OMat) chose its cut and starting positions, from which r²SCAN relaxed it, with its middle held. A reconstruction may have been missed, and no other thickness was tried."], "structure": {"cell": {"a": 4.982, "c": 22.344}, "sites": [["Y", "3a", 0, 0, 0], ["Y", "3a", 0, 0, 0.4324], ["Zr", "3a", 0, 0, 0.1753], ["Zr", "3a", 0, 0, 0.5791], ["Zr", "3a", 0, 0, 0.8448], ["Zn", "3a", 0, 0, 0.2993], ["Zn", "3a", 0, 0, 0.7108]], "relaxed_in": "r²SCAN", "starting_structure": "a calculated one from the Open Quantum Materials Database", "slab": {"atoms": 56, "thickness_A": 16.9, "surface_cell": {"a": 7.98, "b": 9.96, "gamma": 71.8}}}, "values": {"mean_surface_energy_J_per_m2": 1.57, "work_function_eV": [3.1, 3.13], "mean_tensile_surface_stress_averaged_over_directions_N_per_m": 1.5, "outer_atoms_move_out_from_slab_middle_A": [{"Zr": -0.12}, {"Zr": -0.01}]}, "ground_state": {"method": "r²SCAN", "program": "dft", "energy_above_hull_meV_per_atom": 50, "magnetic_order": "none"}, "notes_on_the_results": {"notes": ["Relaxing forms new Zr–Zn bonds of 2.94 Å in place of severed ones.", "Another cut of this face gives 1.52 J/m², as the mean of its two sides."]}, "run_times": {"this_property": ["The learned potential PET-OMat, first guess at the structure, which DFT may not use (7 atoms): 8 s on 4 vCPUs (Intel Xeon).", "The learned potential PET-OMat, screening and relaxations of candidate slabs, 3 runs (at most 112 atoms): from 46 s (1 face) to 3.6 min (14 faces) on 16 vCPUs (AMD EPYC), summing to 5.3 min.", "r²SCAN relaxation in a fixed cell, 6 runs (cell with vacuum): from 18 s (14 atoms, 64 k-points, 4 steps) to 5.2 min (56 atoms, 20 k-points, 7 steps) on 16 vCPUs (Intel Xeon), summing to 15 min.", "r²SCAN single point, 3 runs: from 51 s (14 atoms, 121 k-points, cell with vacuum) to 3.4 min (7 atoms, 1,309 k-points) on 4 vCPUs (Intel Xeon), summing to 5.8 min.", "r²SCAN single point, 8 runs: from 38 s (28 atoms, 77 k-points, cell with vacuum) to 6.9 min (56 atoms, 42 k-points, cell with vacuum) on 16 vCPUs, summing to 20 min.", "Together these used 11 vCPU-hours.", "These runs were for 6 cuts of its faces together."]}}